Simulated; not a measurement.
{"formula": "LaMgSn2", "space_group": "I-42m", "property": "Raman spectrum", "method": {"name": "harmonic modes at Γ, from force constants by perturbation theory in r²SCAN", "program": "The DFT code, with our own scripts for the modes and their symmetries", "known_error": "In our tests on 8 metals, half of 23 measured Raman lines were met within 2.1%, but three were 13 to 15% off."}, "notes": ["The lines' areas aren't calculated.", "The k-points can move a metal's low modes far: in our tests a denser mesh raised one by half in one metal, and made a large imaginary one real in another.", "The values leave out spin–orbit coupling."], "caution": "Some of these results are doubtful; see the notes after them.", "values": {"lines_allowed_by_symmetry": 29, "strongest_line_cm-1": null, "strongest_line_percent_of_area": null, "strongest_line_efficiency_1e-9_per_cm_per_sr": null, "total_efficiency_1e-9_per_cm_per_sr": null, "lines": [{"frequency_cm-1": 51, "symmetry": "E", "kinetic_energy_and_motion": "Sn 66%, La 25%"}, {"frequency_cm-1": 53, "symmetry": "B2", "kinetic_energy_and_motion": "Sn 89%"}, {"frequency_cm-1": 59, "symmetry": "E", "kinetic_energy_and_motion": "Sn 69%, La 28%"}, {"frequency_cm-1": 74, "symmetry": "E", "kinetic_energy_and_motion": "Sn 51%, La 41%"}, {"frequency_cm-1": 79, "symmetry": "A1", "kinetic_energy_and_motion": "Sn 80%"}, {"frequency_cm-1": 80, "symmetry": "E", "kinetic_energy_and_motion": "Sn 57%, La 34%"}, {"frequency_cm-1": 87, "symmetry": "B2", "kinetic_energy_and_motion": "Sn 65%, Mg 26%"}, {"frequency_cm-1": 96, "symmetry": "A1", "kinetic_energy_and_motion": "Sn 42%, La 34%, Mg 24%"}, {"frequency_cm-1": 98, "symmetry": "E", "kinetic_energy_and_motion": "Sn 68%, La 32%"}, {"frequency_cm-1": 100, "symmetry": "B2", "kinetic_energy_and_motion": "Sn 66%, La 25%"}, {"frequency_cm-1": 102, "symmetry": "B1", "kinetic_energy_and_motion": "La 65%, Sn 35%"}, {"frequency_cm-1": 103, "symmetry": "B2", "kinetic_energy_and_motion": "La 45%, Mg 45%"}, {"frequency_cm-1": 105, "symmetry": "E", "kinetic_energy_and_motion": "La 53%, Sn 30%, Mg 17%"}, {"frequency_cm-1": 107, "symmetry": "A1", "kinetic_energy_and_motion": "Mg 64%, Sn 29%"}, {"frequency_cm-1": 115, "symmetry": "E", "kinetic_energy_and_motion": "Sn 58%, La 21%, Mg 21%"}, {"frequency_cm-1": 121, "symmetry": "B1", "kinetic_energy_and_motion": "Sn 65%, La 23%"}, {"frequency_cm-1": 122, "symmetry": "E", "kinetic_energy_and_motion": "Sn 59%, La 29%"}, {"frequency_cm-1": 123, "symmetry": "A1", "kinetic_energy_and_motion": "Sn 74%, La 22%"}, {"frequency_cm-1": 130, "symmetry": "B2", "kinetic_energy_and_motion": "Sn 61%, La 30%"}, {"frequency_cm-1": 138, "symmetry": "E", "kinetic_energy_and_motion": "La 57%, Sn 36%"}, {"frequency_cm-1": 145, "symmetry": "E", "kinetic_energy_and_motion": "La 37%, Sn 34%, Mg 29%"}, {"frequency_cm-1": 145, "symmetry": "B2", "kinetic_energy_and_motion": "La 53%, Sn 40%"}, {"frequency_cm-1": 150, "symmetry": "B1", "kinetic_energy_and_motion": "Sn 91%"}, {"frequency_cm-1": 153, "symmetry": "A1", "kinetic_energy_and_motion": "Sn 71%, La 23%"}, {"frequency_cm-1": 190, "symmetry": "E", "kinetic_energy_and_motion": "Mg 89%"}, {"frequency_cm-1": 196, "symmetry": "B1", "kinetic_energy_and_motion": "Mg 85%"}, {"frequency_cm-1": 202, "symmetry": "A1", "kinetic_energy_and_motion": "Mg 90%"}, {"frequency_cm-1": 203, "symmetry": "E", "kinetic_energy_and_motion": "Mg 90%"}, {"frequency_cm-1": 208, "symmetry": "B2", "kinetic_energy_and_motion": "Mg 89%"}], "optical_modes_by_where_symmetry_allows_them": {"Raman": "6A1 + 4B1", "Raman and infrared": "7B2 + 12E", "neither Raman nor infrared": "4A2"}}, "structure": {"cell": {"a": 8.374, "c": 12.535}, "sites": [["La", "4d", 0, 0.5, 0.25], ["La", "4e", 0, 0, 0.159], ["Mg", "8i", 0.1648, 0.1648, 0.3996], ["Sn", "8f", 0.3247, 0, 0], ["Sn", "8i", 0.1914, 0.1914, 0.6529]], "relaxed_in": "r²SCAN", "starting_structure": "a calculated one from the Open Quantum Materials Database"}, "ground_state": {"method": "r²SCAN", "program": "dft", "energy_above_hull_meV_per_atom": 11, "magnetic_order": "none"}, "notes_on_the_results": {"notes": ["In r²SCAN the crystal has no gap, so any laser would be in resonance.", "A separate calculation of its harmonic spectrum, by frozen waves, found no imaginary mode at its own wavevectors."]}, "run_times": {"this_property": ["r²SCAN DFPT Γ-point phonons with their ground state (16 atoms, 200 k-points): 55 min on 16 vCPUs (Intel Xeon)."]}}